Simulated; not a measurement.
{"formula": "MgAl2O4", "space_group": "Pnma", "property": "spin–orbit splittings at the band edges", "method": {"name": "r²SCAN with spin–orbit coupling", "program": "dft", "known_error": "In our tests on 11 semiconductors with no atom heavier than tellurium, r²SCAN's split-off energies were typically 5% under the measured ones (in Carrier and Wei, arXiv:cond-mat/0403409), while its gaps are usually too narrow, and its spin splittings have had only one test against measurement (Sakano et al., arXiv:1205.3005)."}, "notes": ["The bands, and so the gap, were made self-consistent with spin–orbit coupling, with no atom moved.", "The crystal has an inversion, which with time reversal keeps every level twofold, so no band's spins are split.", "The remaining notes are on the crystal's structure and ground state.", "A crystal with this formula and space group has been made, but this one began from another, predicted structure, and needn't have the same arrangement of atoms.", "The gap in r²SCAN is typically 20 to 30% too narrow, by our tests."], "values": {"r²SCAN_gap_without_the_coupling_eV": 4.89, "r²SCAN_gap_with_the_coupling_eV": 4.89, "valence_top_at": "Γ", "conduction_bottom_at": "Γ", "valence_spin_splitting_meV": 0, "valence_spin_splitting_coefficient_α_eV_Å": 0, "conduction_spin_splitting_meV": 0, "conduction_spin_splitting_coefficient_α_eV_Å": 0}, "structure": {"cell": {"a": 9.198, "b": 3.009, "c": 9.711}, "sites": [["Mg", "4c", 0.16, 0.25, 0.2309], ["Al", "4c", 0.1083, 0.25, 0.5731], ["Al", "4c", 0.1121, 0.25, 0.9159], ["O", "4c", 0.0239, 0.25, 0.3931], ["O", "4c", 0.2034, 0.25, 0.7503], ["O", "4c", 0.2624, 0.25, 0.0288], ["O", "4c", 0.4897, 0.25, 0.3974]], "relaxed_in": "r²SCAN", "starting_structure": "a calculated one from the Open Quantum Materials Database"}, "ground_state": {"method": "r²SCAN", "program": "dft", "energy_above_hull_meV_per_atom": 83, "magnetic_order": "none"}, "notes_on_the_results": {"notes": ["Without the coupling, neither edge is a threefold level that lies clear of the other bands, so no split-off energy is given.", "The remaining notes are on the crystal's structure and ground state.", "The crystal lies 83 meV per atom above another structure of this formula, a measured one (COD 9005807) in space group Fd-3m."]}, "run_times": {"this_property": ["r²SCAN+SOC single point with band energies (28 atoms, 40 k-points, with a search for the band edges over many further k-points): 13 s on 16 vCPUs (AMD EPYC)."]}}